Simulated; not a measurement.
{"formula": "BiI3", "space_group": "R-3", "property": "relaxed structure and ground state", "method": {"name": "RPBE", "program": "dft", "in_general": "The crystal is relaxed with density functional theory in a plane-wave PAW code, using RPBE, a GGA functional, with spin. DFT starts from a learned potential's guess (PET-MAD or PET-OMat) where that lies near the starting structure, and from the starting structure too where the guess goes far. A few collinear magnetic orders are tried wherever a moment survives, and the relaxation keeps the starting symmetry unless such an order lowers it. All this is at 0 K, for perfectly ordered crystals, without zero-point energy, spin–orbit coupling, a Hubbard U or long-range dispersion forces.", "caveats": ["Spin–orbit coupling, which is left out, may narrow this gap. In our tests on 266 insulators with bismuth, pooled over methods from PBE and r²SCAN to hybrids and G₀W₀, it took 0.45 eV off the gap in the median, and up to 1.7."]}, "caution": "Some of these results are doubtful; see the notes after them.", "values": {"volume_Å3_per_atom": 61.49, "density_g_per_cm3": 3.98, "formation_energy_eV_per_atom": -0.508, "band_gap_eV": 2.55, "least_direct_gap_eV": 2.64, "magnetic_order": "none"}, "structure": {"cell": {"a": 8.049, "c": 26.308}, "sites": [["Bi", "6c", 0, 0, 0.1667], ["I", "18f", 0.0307, 0.3335, 0.903]], "relaxed_in": "RPBE", "starting_structure": "a measured one from the Crystallography Open Database", "before_relaxation": {"space_group": "R-3", "cell": {"a": 7.516, "c": 20.718}, "sites": [["Bi", "6c", 0, 0, 0.1667], ["I", "18f", 0.002, 0.3415, 0.9195]]}}, "measured": ["Measured at an unlisted temperature: a = 7.516 Å and c = 20.718 Å (Zeitschrift für Kristallographie 123, 67, 1966; COD 8104287). The relaxed volume is 45.6% larger. In the measured cell, the relaxed fractional coordinates put every atom within 0.43 Å of its measured place."], "notes_on_the_results": {"notes": ["Relaxed BiI₃: space group R-3, 8 atoms in the primitive cell, 61.49 Å³ per atom, 3.98 g/cm³", "Neighbours: Bi has 6 I (3 at 3.15 and 3 at 3.16 Å) [BiI₆ octahedron, angles 85 to 96°]. I has 2 Bi at 3.15 and 3.16 Å (95° apart).", "The strongest bonds, judged by their lengths, form layers, and the shortest contact between those is I–I at 5.71 Å.", "DFT ends in this structure from a learned potential's guess, which lay near the starting structure.", "Formation energy: −0.508 eV per atom, from rhombohedral Bi (space group R-3m) and solid I₂ (space group Cmce).", "Magnetism: no moments survive from a start with parallel spins.", "Band gap (RPBE): 2.55 eV, indirect, from a point near k = (0.33, −0.2, 0.08) to the zone-boundary point k = (0, 0, 1.5). The least direct gap is 2.64 eV, at a point near k = (0, 0.09, 1.42). Spin–orbit coupling, which is left out, may narrow this gap. In our tests on 266 insulators with bismuth, pooled over methods from PBE and r²SCAN to hybrids and G₀W₀, it took 0.45 eV off the gap in the median, and up to 1.7. Here k is in the reciprocal axes of the conventional cell."], "on_the_method": {"caveats": ["Its layers, chains or molecules are all but unbound in this functional, so its volume probably depends on where the relaxation stopped."]}}, "run_times": {"this_calculation": ["RPBE single point (8 atoms, 3×3×3 k-mesh, spin-polarised): 6 s on 4 vCPUs (AMD EPYC).", "RPBE relaxation, 2 runs (8 atoms): 6 s (25 k-points, 2 steps) and 21 s (3×3×3 k-mesh, 11 steps) on 4 vCPUs (AMD EPYC).", "RPBE relaxation (8 atoms, 98 k-points, 2 steps): 6 s on 16 vCPUs (AMD EPYC).", "RPBE single point with band energies, 3 runs (8 atoms, 25 k-points): from 7 s (bands at 15 k-points) to 11 s (bands at 35 k-points) on 4 vCPUs (AMD EPYC), summing to 26 s.", "Together these used 5.5 vCPU-minutes."]}}